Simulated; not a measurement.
{"formula": "Ba2CaWO6", "space_group": "Fm-3m", "property": "spin–orbit splittings at the band edges", "method": {"name": "r²SCAN with spin–orbit coupling", "program": "dft", "known_error": "In our tests on 11 semiconductors with no atom heavier than tellurium, r²SCAN's split-off energies were typically 5% under the measured ones (in Carrier and Wei, arXiv:cond-mat/0403409), while its gaps are usually too narrow, and its spin splittings have had only one test against measurement (Sakano et al., arXiv:1205.3005)."}, "notes": ["The bands, and so the gap, were made self-consistent with spin–orbit coupling, with no atom moved.", "The crystal has an inversion, which with time reversal keeps every level twofold, so no band's spins are split.", "The remaining notes are on the crystal's structure and ground state.", "In a wide-gap oxide of Ti, V, Nb, Ta, Mo or W, the gap in r²SCAN is typically 0 to 15% below the measured edge of absorption, by our tests."], "caution": "Some of these results are doubtful; see the notes after them.", "structure": {"cell": {"a": 8.405}, "sites": [["Ba", "8c", 0.25, 0.25, 0.25], ["Ca", "4a", 0, 0, 0], ["W", "4b", 0.5, 0.5, 0.5], ["O", "24e", 0.2711, 0, 0]], "relaxed_in": "r²SCAN", "starting_structure": "a calculated one from the Materials Project"}, "values": {"r²SCAN_gap_without_the_coupling_eV": 3.27, "r²SCAN_gap_with_the_coupling_eV": 3.25, "valence_top_at": "Γ", "conduction_bottom_at": "X", "valence_spin_splitting_meV": 0, "valence_spin_splitting_coefficient_α_eV_Å": 0, "conduction_spin_splitting_meV": 0, "conduction_spin_splitting_coefficient_α_eV_Å": 0}, "measured": ["Measured on Ba2CaWO6 (I4/m): band gap 3.6 eV (powder, diffuse reflectance).", "Measured on Ba2CaWO6 (I4/m): optical gap 3.6 eV (at room temperature, from the onset of optical absorption)."], "ground_state": {"method": "r²SCAN", "program": "dft", "energy_above_hull_meV_per_atom": 0, "magnetic_order": "none"}, "notes_on_the_results": {"notes": ["Without the coupling, the valence edge at Γ is a threefold level. With it, the second pair of levels there lies under 1 meV lower than the first, and the third 18 meV lower. The closest fit to one threefold level has a split-off energy of 18 meV. That doesn't count as a value, since without the coupling another level lies 338 meV lower, and the coupling here may be strong enough to mingle the two.", "Without the coupling, the conduction edge isn't a threefold level that lies clear of the other bands, so it gets no split-off energy."]}, "run_times": {"this_property": ["r²SCAN+SOC single point with band energies (10 atoms, 4×4×4 k-mesh, with a search for the band edges over many further k-points): 5 s on 16 vCPUs (AMD EPYC)."]}}